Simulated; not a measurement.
{"material": "amorphous Si₀.₈Al₀.₂O₀.₇₆N₀.₇₆ on 4H-SiC", "family": "amorphous insulators on GaN and silicon carbide", "design": {"channel": "4H-SiC", "host": "Si", "guest": "Al", "share": 0.2, "nitrogen": 0.5}, "what": "one periodic stack of amorphous Si₀.₈Al₀.₂O₀.₇₆N₀.₇₆ and 4H-SiC(0001), with two interfaces", "formula": "Al10C120H24N42O42Si159", "method": "Quenched from the melt with the learned potential PET-MAD, and partly relaxed in r²SCAN with the channel's inner planes held. The barriers use this stack's line-up, HSE06 edges for the channel, and dielectric-dependent PBE0 edges for the vibrating glass. The channel is two mirrored halves, whose backs are capped with hydrogen and face each other across a gap.", "check_against_measurements": {"summary": "Barriers for holes were compared with 18 photoemission values from three groups, mostly of simple oxides on GaN. A change of insulator within one group's values was 0.63 eV off, against 1.03 eV for predicting no change, but among the metal oxides alone it was hardly better than predicting no change. Barriers for electrons failed the same check (1.6 eV off, no better than no change), and oxynitrides, the interface's own dipole and the other properties are unchecked.", "properties": {"barrier for holes": {"bar": "missed, with an error in a change of 0.63 eV, where 0.5 was allowed and predicting no change gives 1.03", "least_change_taken_as_resolved": "0.65 eV"}}, "failed": {"barrier for electrons": "an error in a change of 1.63 eV, against a bar of 0.50 and 1.60 for predicting no change"}}, "known_limit": "Against 12 measured cases on GaN and SiC, ten of this method's conduction edges were within about 0.8 eV, as often high as low. MgO's was about 3 eV too low, and that of an oxide of Al and Ti 1.5 eV too high. So a change in the barrier for electrons between insulators was no better than predicting none.", "caveats": ["By our own rule, a cell is partly crystallised if its cations' strongest Bragg peak is over half a perfect crystal's. Glassy ones have 0.15 to 0.4 of it, and some lie between.", "The hybrid's gaps of these glasses can miss those of real films by about 2 eV either way. Silica's is 9.9 eV against a measured 8.9 (Afanas'ev and Stesmans, 2000), and MgO's barriers on GaN are 2.3 eV for holes and 0.1 for electrons, against a measured 1.2 and 2.8 (Supardan and colleagues, 2019)."], "against_photoemission": "This very pair wasn't compared. In the check's SiO₂ on 4H-SiC, the insulator's conduction edge over the channel's valence edge is 0.13 eV above one group's measured value, and the barrier for holes is 0.88 eV above one group's measured value. Nitrogen moves the valence edge, and this design may miss by another amount.", "quench_ps": 13.8, "partly_crystallised": false, "strongest_bragg_peak_of_the_cations": 0.268, "barriers_ev": {"electrons": 2.956, "holes": 0.02}, "r2scan_gap_at_one_k_point_ev": 0.037, "largest_force_left_ev_angstrom": 0.106, "structure_from_learned_potential": {"lattice_angstrom": [[9.228, 5.328, 0.0], [-9.228, 5.328, 0.0], [0.0, 0.0, 46.336]], "sites_fractional": [["Si", 0.0105, 0.5092, 0.5945], ["Si", 0.163, 0.8336, 0.5884], ["Si", 0.003, 0.0051, 0.59], ["Si", 0.1657, 0.3298, 0.5926], ["Si", 0.3333, 0.6708, 0.5909], ["Si", 0.3369, 0.1695, 0.5897], ["Si", 0.5053, 0.4984, 0.5902], ["Si", 0.6591, 0.8281, 0.593], ["Si", 0.5032, 0.9974, 0.5916], ["Si", 0.6664, 0.3284, 0.5902], ["Si", 0.8323, 0.6728, 0.5896], ["Si", 0.8343, 0.172, 0.59], ["C", 0.1677, 0.6692, 0.5766], ["C", 0.3346, 0.9996, 0.5788], ["C", 0.1704, 0.1699, 0.5768], ["C", 0.3345, 0.5, 0.58], ["C", 0.5001, 0.8329, 0.5773], ["C", 0.5039, 0.3331, 0.5762], ["C", 0.6662, 0.6685, 0.5769], ["C", 0.8299, 0.9998, 0.5792], ["C", 0.6655, 0.1657, 0.5767], ["C", 0.8354, 0.5018, 0.581], ["C", 0.9985, 0.8354, 0.5763], ["C", 0.0038, 0.3386, 0.5788], ["Si", 0.1664, 0.6662, 0.5364], ["Si", 0.3338, 0.9997, 0.537], ["Si", 0.1674, 0.1677, 0.5366], ["Si", 0.3332, 0.4997, 0.5377], ["Si", 0.5004, 0.8333, 0.5368], ["Si", 0.5008, 0.3333, 0.5361], ["Si", 0.6664, 0.6676, 0.5365], ["Si", 0.8319, 0.9995, 0.5375], ["Si", 0.6658, 0.1661, 0.5363], ["Si", 0.8342, 0.5, 0.5375], ["Si", 0.9995, 0.8338, 0.5361], ["Si", 0.0013, 0.3351, 0.5374], ["C", 0.1667, 0.5, 0.5236], ["C", 0.3333, 0.8333, 0.5236], ["C", 0.1667, 1.0, 0.5236], ["C", 0.3333, 0.3333, 0.5236], ["C", 0.5, 0.6667, 0.5236], ["C", 0.5, 0.1667, 0.5236], ["C", 0.6667, 0.5, 0.5236], ["C", 0.8333, 0.8333, 0.5236], ["C", 0.6667, 1.0, 0.5236], ["C", 0.8333, 0.3333, 0.5236], ["C", 0.0, 0.6667, 0.5236], ["C", 0.0, 0.1667, 0.5236], ["Si", 0.1667, 0.5, 0.4827], ["Si", 0.3333, 0.8333, 0.4827], ["Si", 0.1667, 1.0, 0.4827], ["Si", 0.3333, 0.3333, 0.4827], ["Si", 0.5, 0.6667, 0.4827], ["Si", 0.5, 0.1667, 0.4827], ["Si", 0.6667, 0.5, 0.4827], ["Si", 0.8333, 0.8333, 0.4827], ["Si", 0.6667, 1.0, 0.4827], ["Si", 0.8333, 0.3333, 0.4827], ["Si", 0.0, 0.6667, 0.4827], ["Si", 0.0, 0.1667, 0.4827], ["C", 0.1667, 0.6667, 0.4691], ["C", 0.3333, 0.0, 0.4691], ["C", 0.1667, 0.1667, 0.4691], ["C", 0.3333, 0.5, 0.4691], ["C", 0.5, 0.8333, 0.4691], ["C", 0.5, 0.3333, 0.4691], ["C", 0.6667, 0.6667, 0.4691], ["C", 0.8333, 0.0, 0.4691], ["C", 0.6667, 0.1667, 0.4691], ["C", 0.8333, 0.5, 0.4691], ["C", 0.0, 0.8333, 0.4691], ["C", 0.0, 0.3333, 0.4691], ["Si", 0.1667, 0.6667, 0.4284], ["Si", 0.3333, 0.0, 0.4284], ["Si", 0.1667, 0.1667, 0.4284], ["Si", 0.3333, 0.5, 0.4284], ["Si", 0.5, 0.8333, 0.4284], ["Si", 0.5, 0.3333, 0.4284], ["Si", 0.6667, 0.6667, 0.4284], ["Si", 0.8333, 0.0, 0.4284], ["Si", 0.6667, 0.1667, 0.4284], ["Si", 0.8333, 0.5, 0.4284], ["Si", 0.0, 0.8333, 0.4284], ["Si", 0.0, 0.3333, 0.4284], ["C", 1.0, 0.5, 0.4149], ["C", 0.1667, 0.8333, 0.4149], ["C", 0.0, 0.0, 0.4149], ["C", 0.1667, 0.3333, 0.4149], ["C", 0.3333, 0.6667, 0.4149], ["C", 0.3333, 0.1667, 0.4149], ["C", 0.5, 0.5, 0.4149], ["C", 0.6667, 0.8333, 0.4149], ["C", 0.5, 1.0, 0.4149], ["C", 0.6667, 0.3333, 0.4149], ["C", 0.8333, 0.6667, 0.4149], ["C", 0.8333, 0.1667, 0.4149], ["Si", 1.0, 0.5, 0.3741], ["Si", 0.1667, 0.8333, 0.3741], ["Si", 0.0, 0.0, 0.3741], ["Si", 0.1667, 0.3333, 0.3741], ["Si", 0.3333, 0.6667, 0.3741], ["Si", 0.3333, 0.1667, 0.3741], ["Si", 0.5, 0.5, 0.3741], ["Si", 0.6667, 0.8333, 0.3741], ["Si", 0.5, 1.0, 0.3741], ["Si", 0.6667, 0.3333, 0.3741], ["Si", 0.8333, 0.6667, 0.3741], ["Si", 0.8333, 0.1667, 0.3741], ["C", 0.1667, 0.6667, 0.3605], ["C", 0.3333, 0.0, 0.3605], ["C", 0.1667, 0.1667, 0.3605], ["C", 0.3333, 0.5, 0.3605], ["C", 0.5, 0.8333, 0.3605], ["C", 0.5, 0.3333, 0.3605], ["C", 0.6667, 0.6667, 0.3605], ["C", 0.8333, 0.0, 0.3605], ["C", 0.6667, 0.1667, 0.3605], ["C", 0.8333, 0.5, 0.3605], ["C", 0.0, 0.8333, 0.3605], ["C", 0.0, 0.3333, 0.3605], ["H", 0.1667, 0.6667, 0.3374], ["H", 0.3333, 0.0, 0.3374], ["H", 0.1667, 0.1667, 0.3374], ["H", 0.3333, 0.5, 0.3374], ["H", 0.5, 0.8333, 0.3374], ["H", 0.5, 0.3333, 0.3374], ["H", 0.6667, 0.6667, 0.3374], ["H", 0.8333, 0.0, 0.3374], ["H", 0.6667, 0.1667, 0.3374], ["H", 0.8333, 0.5, 0.3374], ["H", 0.0, 0.8333, 0.3374], ["H", 0.0, 0.3333, 0.3374], ["Si", 0.9976, 0.504, 0.0024], ["Si", 0.1634, 0.838, 0.0013], ["Si", 0.0051, 0.0074, 0.0013], ["Si", 0.1705, 0.3389, 0.0011], ["Si", 0.327, 0.6671, 0.9993], ["Si", 0.3401, 0.1727, 0.9993], ["Si", 0.4999, 0.5062, 0.0009], ["Si", 0.6665, 0.8439, 0.9943], ["Si", 0.4968, 0.0046, 0.0004], ["Si", 0.6635, 0.338, 0.0001], ["Si", 0.8279, 0.6735, 0.9958], ["Si", 0.8372, 0.1763, 0.0], ["C", 0.1651, 0.6715, 0.0139], ["C", 0.331, 0.0019, 0.0146], ["C", 0.1717, 0.1726, 0.0138], ["C", 0.3337, 0.5061, 0.0146], ["C", 0.4979, 0.8361, 0.0113], ["C", 0.5014, 0.3404, 0.0148], ["C", 0.667, 0.6765, 0.0114], ["C", 0.8335, 0.0062, 0.0116], ["C", 0.668, 0.1712, 0.0132], ["C", 0.8298, 0.5066, 0.0121], ["C", 0.9951, 0.8345, 0.0139], ["C", 0.001, 0.3372, 0.0148], ["Si", 0.167, 0.6678, 0.0546], ["Si", 0.3327, 0.0006, 0.0547], ["Si", 0.1685, 0.1677, 0.0544], ["Si", 0.3335, 0.5012, 0.0546], ["Si", 0.5, 0.8334, 0.0532], ["Si", 0.4998, 0.3341, 0.0547], ["Si", 0.6676, 0.6695, 0.0531], ["Si", 0.8325, 0.0004, 0.0535], ["Si", 0.6672, 0.1675, 0.0542], ["Si", 0.8319, 0.5018, 0.0538], ["Si", 0.9982, 0.8326, 0.0543], ["Si", 0.9999, 0.3333, 0.0549], ["C", 0.1667, 0.5, 0.0678], ["C", 0.3333, 0.8333, 0.0678], ["C", 0.1667, 1.0, 0.0678], ["C", 0.3333, 0.3333, 0.0678], ["C", 0.5, 0.6667, 0.0678], ["C", 0.5, 0.1667, 0.0678], ["C", 0.6667, 0.5, 0.0678], ["C", 0.8333, 0.8333, 0.0678], ["C", 0.6667, 1.0, 0.0678], ["C", 0.8333, 0.3333, 0.0678], ["C", 0.0, 0.6667, 0.0678], ["C", 0.0, 0.1667, 0.0678], ["Si", 0.1667, 0.5, 0.1087], ["Si", 0.3333, 0.8333, 0.1087], ["Si", 0.1667, 1.0, 0.1087], ["Si", 0.3333, 0.3333, 0.1087], ["Si", 0.5, 0.6667, 0.1087], ["Si", 0.5, 0.1667, 0.1087], ["Si", 0.6667, 0.5, 0.1087], ["Si", 0.8333, 0.8333, 0.1087], ["Si", 0.6667, 1.0, 0.1087], ["Si", 0.8333, 0.3333, 0.1087], ["Si", 0.0, 0.6667, 0.1087], ["Si", 0.0, 0.1667, 0.1087], ["C", 0.1667, 0.6667, 0.1223], ["C", 0.3333, 0.0, 0.1223], ["C", 0.1667, 0.1667, 0.1223], ["C", 0.3333, 0.5, 0.1223], ["C", 0.5, 0.8333, 0.1223], ["C", 0.5, 0.3333, 0.1223], ["C", 0.6667, 0.6667, 0.1223], ["C", 0.8333, 0.0, 0.1223], ["C", 0.6667, 0.1667, 0.1223], ["C", 0.8333, 0.5, 0.1223], ["C", 0.0, 0.8333, 0.1223], ["C", 0.0, 0.3333, 0.1223], ["Si", 0.1667, 0.6667, 0.163], ["Si", 0.3333, 0.0, 0.163], ["Si", 0.1667, 0.1667, 0.163], ["Si", 0.3333, 0.5, 0.163], ["Si", 0.5, 0.8333, 0.163], ["Si", 0.5, 0.3333, 0.163], ["Si", 0.6667, 0.6667, 0.163], ["Si", 0.8333, 0.0, 0.163], ["Si", 0.6667, 0.1667, 0.163], ["Si", 0.8333, 0.5, 0.163], ["Si", 0.0, 0.8333, 0.163], ["Si", 0.0, 0.3333, 0.163], ["C", 1.0, 0.5, 0.1765], ["C", 0.1667, 0.8333, 0.1765], ["C", 0.0, 0.0, 0.1765], ["C", 0.1667, 0.3333, 0.1765], ["C", 0.3333, 0.6667, 0.1765], ["C", 0.3333, 0.1667, 0.1765], ["C", 0.5, 0.5, 0.1765], ["C", 0.6667, 0.8333, 0.1765], ["C", 0.5, 1.0, 0.1765], ["C", 0.6667, 0.3333, 0.1765], ["C", 0.8333, 0.6667, 0.1765], ["C", 0.8333, 0.1667, 0.1765], ["Si", 1.0, 0.5, 0.2174], ["Si", 0.1667, 0.8333, 0.2174], ["Si", 0.0, 0.0, 0.2174], ["Si", 0.1667, 0.3333, 0.2174], ["Si", 0.3333, 0.6667, 0.2174], ["Si", 0.3333, 0.1667, 0.2174], ["Si", 0.5, 0.5, 0.2174], ["Si", 0.6667, 0.8333, 0.2174], ["Si", 0.5, 1.0, 0.2174], ["Si", 0.6667, 0.3333, 0.2174], ["Si", 0.8333, 0.6667, 0.2174], ["Si", 0.8333, 0.1667, 0.2174], ["C", 0.1667, 0.6667, 0.231], ["C", 0.3333, 0.0, 0.231], ["C", 0.1667, 0.1667, 0.231], ["C", 0.3333, 0.5, 0.231], ["C", 0.5, 0.8333, 0.231], ["C", 0.5, 0.3333, 0.231], ["C", 0.6667, 0.6667, 0.231], ["C", 0.8333, 0.0, 0.231], ["C", 0.6667, 0.1667, 0.231], ["C", 0.8333, 0.5, 0.231], ["C", 0.0, 0.8333, 0.231], ["C", 0.0, 0.3333, 0.231], ["H", 0.1667, 0.6667, 0.2541], ["H", 0.3333, 0.0, 0.2541], ["H", 0.1667, 0.1667, 0.2541], ["H", 0.3333, 0.5, 0.2541], ["H", 0.5, 0.8333, 0.2541], ["H", 0.5, 0.3333, 0.2541], ["H", 0.6667, 0.6667, 0.2541], ["H", 0.8333, 0.0, 0.2541], ["H", 0.6667, 0.1667, 0.2541], ["H", 0.8333, 0.5, 0.2541], ["H", 0.0, 0.8333, 0.2541], ["H", 0.0, 0.3333, 0.2541], ["Si", 0.3731, 0.2417, 0.8994], ["O", 0.1306, 0.8075, 0.6246], ["O", 0.8635, 0.205, 0.9624], ["N", 0.673, 0.8745, 0.9576], ["Si", 0.6676, 0.186, 0.8024], ["Al", 0.3469, 0.4893, 0.9469], ["Al", 0.2392, 0.6562, 0.9267], ["O", 0.9685, 0.8528, 0.678], ["O", 0.9652, 0.0261, 0.8138], ["Si", 0.5792, 0.4779, 0.6994], ["N", 0.4669, 0.5442, 0.7102], ["N", 0.6671, 0.32, 0.7826], ["N", 0.5325, 0.9942, 0.6288], ["N", 0.8138, 0.9184, 0.7682], ["N", 0.9814, 0.3015, 0.8617], ["Si", 0.5279, 0.7063, 0.8307], ["N", 0.4416, 0.8196, 0.681], ["Si", 0.0277, 0.0307, 0.9002], ["Si", 0.6614, 0.6515, 0.6426], ["Si", 0.0576, 0.3204, 0.895], ["N", 0.0822, 0.4502, 0.9201], ["N", 0.2474, 0.3783, 0.822], ["N", 0.2406, 0.5422, 0.7582], ["O", 0.4539, 0.8173, 0.8404], ["O", 0.0795, 0.091, 0.7515], ["N", 0.7043, 0.8287, 0.8299], ["N", 0.4235, 0.6419, 0.801], ["O", 0.0256, 0.0054, 0.9665], ["O", 0.8239, 0.1958, 0.6246], ["Al", 0.7789, 0.0569, 0.934], ["O", 0.4078, 0.4049, 0.9122], ["O", 0.9807, 0.6018, 0.876], ["O", 0.9485, 0.1379, 0.668], ["N", 0.2961, 0.8131, 0.7817], ["Si", 0.8064, 0.2452, 0.8573], ["O", 0.1464, 0.3027, 0.6276], ["N", 0.3035, 0.2423, 0.7188], ["O", 0.9662, 0.2386, 0.7725], ["O", 0.9953, 0.487, 0.9676], ["O", 0.4916, 0.5043, 0.9661], ["Al", 0.2993, 0.7147, 0.8127], ["O", 0.8884, 0.442, 0.742], ["N", 0.9854, 0.8681, 0.9172], ["N", 0.4188, 0.2771, 0.8632], ["O", 0.1614, 0.7213, 0.6718], ["Si", 0.816, 0.0718, 0.6917], ["O", 0.3237, 0.0125, 0.6872], ["O", 0.488, 0.0322, 0.9659], ["N", 0.788, 0.5269, 0.8375], ["N", 0.7634, 0.5841, 0.7769], ["Si", 0.4828, 0.8236, 0.6456], ["O", 0.2915, 0.8319, 0.9173], ["O", 0.3071, 0.6456, 0.964], ["O", 0.4912, 0.7823, 0.7415], ["Si", 0.8076, 0.7195, 0.919], ["N", 0.1696, 0.3498, 0.9643], ["N", 0.5442, 0.4886, 0.6263], ["N", 0.4429, 0.1523, 0.9202], ["O", 0.2272, 0.0686, 0.832], ["Si", 0.2138, 0.8828, 0.76], ["O", 0.2032, 0.1579, 0.6672], ["Si", 0.0279, 0.3671, 0.9523], ["Si", 0.5058, 0.3259, 0.6412], ["N", 0.1373, 0.5748, 0.8302], ["Si", 0.6901, 0.4719, 0.8061], ["Si", 0.0142, 0.8584, 0.9524], ["Al", 0.539, 0.7577, 0.7073], ["Al", 0.002, 0.8498, 0.6428], ["O", 0.8272, 0.7313, 0.726], ["O", 0.5184, 0.4248, 0.8138], ["O", 0.633, 0.3164, 0.9651], ["Si", 0.3336, 0.7388, 0.7526], ["Si", 0.2995, 0.8458, 0.6933], ["N", 0.7089, 0.7968, 0.9038], ["Si", 0.2526, 0.1777, 0.7534], ["Si", 0.8165, 0.7849, 0.6952], ["N", 0.4874, 0.5746, 0.8574], ["N", 0.182, 0.4523, 0.7347], ["O", 0.2012, 0.136, 0.9026], ["Si", 0.5264, 0.9923, 0.8488], ["N", 0.409, 0.0076, 0.8714], ["O", 0.3691, 0.1931, 0.6245], ["N", 0.6173, 0.7821, 0.6305], ["Si", 0.4319, 0.9855, 0.9077], ["Si", 0.407, 0.4019, 0.8398], ["O", 0.0485, 0.8252, 0.765], ["N", 0.5107, 0.1027, 0.8237], ["Si", 0.3276, 0.1699, 0.6888], ["Al", 0.0002, 0.6377, 0.8384], ["Si", 0.3263, 0.4102, 0.7289], ["O", 0.7485, 0.3265, 0.8793], ["N", 0.9707, 0.9728, 0.8665], ["Si", 0.1553, 0.6672, 0.6389], ["O", 0.6981, 0.0469, 0.7987], ["N", 0.6937, 0.6225, 0.6764], ["Al", 0.7765, 0.8825, 0.8668], ["O", 0.1483, 0.8416, 0.9658], ["N", 0.2246, 0.4199, 0.8774], ["Si", 0.3104, 0.4694, 0.7886], ["N", 0.5858, 0.97, 0.9146], ["O", 0.6444, 0.2917, 0.6289], ["N", 0.3298, 0.3583, 0.7649], ["N", 0.7309, 0.8853, 0.694], ["Si", 0.1422, 0.4267, 0.844], ["O", 0.0322, 0.809, 0.8282], ["O", 0.6496, 0.429, 0.7249], ["N", 0.0212, 0.0088, 0.6257], ["Si", 0.4726, 0.1753, 0.9564], ["Si", 0.9264, 0.0901, 0.7541], ["Si", 0.7477, 0.4458, 0.7544], ["N", 0.8462, 0.7045, 0.9582], ["Si", 0.5786, 0.8092, 0.9243], ["Si", 0.8067, 0.5036, 0.874], ["O", 0.7502, 0.5676, 0.901], ["Si", 0.793, 0.9585, 0.8026], ["O", 0.6979, 0.0614, 0.8601], ["O", 0.8014, 0.2837, 0.8243], ["Si", 0.0488, 0.965, 0.8346], ["Si", 0.3849, 0.1168, 0.8459], ["Si", 0.6767, 0.1474, 0.6429], ["N", 0.2573, 0.8092, 0.7287], ["O", 0.3044, 0.0625, 0.7611], ["Al", 0.8653, 0.772, 0.7623], ["O", 0.8296, 0.7015, 0.6258], ["N", 0.3229, 0.6994, 0.6274], ["O", 0.7072, 0.1307, 0.6759], ["N", 0.8834, 0.1544, 0.7231], ["Al", 0.9703, 0.338, 0.7412], ["N", 0.9571, 0.1434, 0.9119], ["N", 0.4114, 0.6436, 0.9168], ["Si", 0.0775, 0.1543, 0.6482], ["N", 0.4931, 0.3176, 0.6766], ["Si", 0.3947, 0.5273, 0.8891]]}, "structure_after_r2scan": {"lattice_angstrom": [[9.228, 5.328, 0.0], [-9.228, 5.328, 0.0], [0.0, 0.0, 46.336]], "sites_fractional": [["Si", 0.0099, 0.5056, 0.5943], ["Si", 0.1624, 0.83, 0.5889], ["Si", 0.0034, 0.0015, 0.5907], ["Si", 0.1645, 0.3253, 0.5931], ["Si", 0.333, 0.6678, 0.5911], ["Si", 0.3362, 0.1663, 0.5901], ["Si", 0.5042, 0.4945, 0.5908], ["Si", 0.6585, 0.8237, 0.5935], ["Si", 0.5031, 0.9941, 0.5921], ["Si", 0.6661, 0.3252, 0.5908], ["Si", 0.8313, 0.6691, 0.59], ["Si", 0.8339, 0.1687, 0.5906], ["C", 0.1673, 0.6665, 0.5765], ["C", 0.334, 0.9965, 0.5791], ["C", 0.1699, 0.1667, 0.5769], ["C", 0.3335, 0.4966, 0.5803], ["C", 0.5, 0.83, 0.5774], ["C", 0.5034, 0.33, 0.5764], ["C", 0.6654, 0.6648, 0.5771], ["C", 0.8303, 0.9971, 0.5796], ["C", 0.6655, 0.1629, 0.5769], ["C", 0.8348, 0.499, 0.5811], ["C", 0.9981, 0.832, 0.5765], ["C", 0.0034, 0.3353, 0.5789], ["Si", 0.1663, 0.6658, 0.5365], ["Si", 0.3336, 0.9991, 0.5373], ["Si", 0.1673, 0.1672, 0.5368], ["Si", 0.3331, 0.499, 0.538], ["Si", 0.5004, 0.8329, 0.537], ["Si", 0.5008, 0.3328, 0.5364], ["Si", 0.6663, 0.667, 0.5368], ["Si", 0.8318, 0.9989, 0.5378], ["Si", 0.6657, 0.1656, 0.5366], ["Si", 0.8339, 0.4995, 0.5378], ["Si", 0.9994, 0.8332, 0.5364], ["Si", 0.0012, 0.3346, 0.5376], ["C", 0.1667, 0.5, 0.5236], ["C", 0.3333, 0.8333, 0.5236], ["C", 0.1667, 1.0, 0.5236], ["C", 0.3333, 0.3333, 0.5236], ["C", 0.5, 0.6667, 0.5236], ["C", 0.5, 0.1667, 0.5236], ["C", 0.6667, 0.5, 0.5236], ["C", 0.8333, 0.8333, 0.5236], ["C", 0.6667, 1.0, 0.5236], ["C", 0.8333, 0.3333, 0.5236], ["C", 0.0, 0.6667, 0.5236], ["C", 0.0, 0.1667, 0.5236], ["Si", 0.1667, 0.5, 0.4827], ["Si", 0.3333, 0.8333, 0.4827], ["Si", 0.1667, 1.0, 0.4827], ["Si", 0.3333, 0.3333, 0.4827], ["Si", 0.5, 0.6667, 0.4827], ["Si", 0.5, 0.1667, 0.4827], ["Si", 0.6667, 0.5, 0.4827], ["Si", 0.8333, 0.8333, 0.4827], ["Si", 0.6667, 1.0, 0.4827], ["Si", 0.8333, 0.3333, 0.4827], ["Si", 0.0, 0.6667, 0.4827], ["Si", 0.0, 0.1667, 0.4827], ["C", 0.1667, 0.6667, 0.4691], ["C", 0.3333, 0.0, 0.4691], ["C", 0.1667, 0.1667, 0.4691], ["C", 0.3333, 0.5, 0.4691], ["C", 0.5, 0.8333, 0.4691], ["C", 0.5, 0.3333, 0.4691], ["C", 0.6667, 0.6667, 0.4691], ["C", 0.8333, 0.0, 0.4691], ["C", 0.6667, 0.1667, 0.4691], ["C", 0.8333, 0.5, 0.4691], ["C", 0.0, 0.8333, 0.4691], ["C", 0.0, 0.3333, 0.4691], ["Si", 0.1667, 0.6667, 0.4284], ["Si", 0.3333, 0.0, 0.4284], ["Si", 0.1667, 0.1667, 0.4284], ["Si", 0.3333, 0.5, 0.4284], ["Si", 0.5, 0.8333, 0.4284], ["Si", 0.5, 0.3333, 0.4284], ["Si", 0.6667, 0.6667, 0.4284], ["Si", 0.8333, 0.0, 0.4284], ["Si", 0.6667, 0.1667, 0.4284], ["Si", 0.8333, 0.5, 0.4284], ["Si", 0.0, 0.8333, 0.4284], ["Si", 0.0, 0.3333, 0.4284], ["C", 1.0, 0.5, 0.4149], ["C", 0.1667, 0.8333, 0.4149], ["C", 0.0, 0.0, 0.4149], ["C", 0.1667, 0.3333, 0.4149], ["C", 0.3333, 0.6667, 0.4149], ["C", 0.3333, 0.1667, 0.4149], ["C", 0.5, 0.5, 0.4149], ["C", 0.6667, 0.8333, 0.4149], ["C", 0.5, 1.0, 0.4149], ["C", 0.6667, 0.3333, 0.4149], ["C", 0.8333, 0.6667, 0.4149], ["C", 0.8333, 0.1667, 0.4149], ["Si", 1.0, 0.5, 0.3741], ["Si", 0.1667, 0.8333, 0.3741], ["Si", 0.0, 0.0, 0.3741], ["Si", 0.1667, 0.3333, 0.3741], ["Si", 0.3333, 0.6667, 0.3741], ["Si", 0.3333, 0.1667, 0.3741], ["Si", 0.5, 0.5, 0.3741], ["Si", 0.6667, 0.8333, 0.3741], ["Si", 0.5, 1.0, 0.3741], ["Si", 0.6667, 0.3333, 0.3741], ["Si", 0.8333, 0.6667, 0.3741], ["Si", 0.8333, 0.1667, 0.3741], ["C", 0.1667, 0.6667, 0.3605], ["C", 0.3333, 0.0, 0.3605], ["C", 0.1667, 0.1667, 0.3605], ["C", 0.3333, 0.5, 0.3605], ["C", 0.5, 0.8333, 0.3605], ["C", 0.5, 0.3333, 0.3605], ["C", 0.6667, 0.6667, 0.3605], ["C", 0.8333, 0.0, 0.3605], ["C", 0.6667, 0.1667, 0.3605], ["C", 0.8333, 0.5, 0.3605], ["C", 0.0, 0.8333, 0.3605], ["C", 0.0, 0.3333, 0.3605], ["H", 0.1667, 0.6667, 0.3374], ["H", 0.3333, 0.0, 0.3374], ["H", 0.1667, 0.1667, 0.3374], ["H", 0.3333, 0.5, 0.3374], ["H", 0.5, 0.8333, 0.3374], ["H", 0.5, 0.3333, 0.3374], ["H", 0.6667, 0.6667, 0.3374], ["H", 0.8333, 0.0, 0.3374], ["H", 0.6667, 0.1667, 0.3374], ["H", 0.8333, 0.5, 0.3374], ["H", 0.0, 0.8333, 0.3374], ["H", 0.0, 0.3333, 0.3374], ["Si", 0.9975, 0.5015, 0.0023], ["Si", 0.1635, 0.8355, 0.0014], ["Si", 0.0043, 0.0043, 0.0012], ["Si", 0.1695, 0.3355, 0.0013], ["Si", 0.3272, 0.6645, 0.9996], ["Si", 0.3395, 0.1698, 0.9996], ["Si", 0.5001, 0.5032, 0.0012], ["Si", 0.6663, 0.8404, 0.995], ["Si", 0.4962, 0.0013, 0.0008], ["Si", 0.6632, 0.3351, 0.0003], ["Si", 0.8274, 0.6697, 0.9961], ["Si", 0.8363, 0.1732, 0.0005], ["C", 0.165, 0.6691, 0.0138], ["C", 0.3309, 0.9995, 0.0148], ["C", 0.1705, 0.1694, 0.0138], ["C", 0.3335, 0.5032, 0.0146], ["C", 0.4977, 0.8336, 0.0115], ["C", 0.5014, 0.3378, 0.0149], ["C", 0.6668, 0.6733, 0.0117], ["C", 0.8337, 0.0038, 0.0117], ["C", 0.6676, 0.1685, 0.0134], ["C", 0.8299, 0.5036, 0.0122], ["C", 0.995, 0.8323, 0.0139], ["C", 0.0003, 0.3349, 0.0149], ["Si", 0.1669, 0.6674, 0.0545], ["Si", 0.3325, 1.0, 0.0547], ["Si", 0.1684, 0.1672, 0.0544], ["Si", 0.3335, 0.5007, 0.0546], ["Si", 0.4997, 0.8327, 0.0533], ["Si", 0.4998, 0.3337, 0.0547], ["Si", 0.6675, 0.6687, 0.0531], ["Si", 0.8326, 0.0, 0.0535], ["Si", 0.6672, 0.167, 0.0542], ["Si", 0.8318, 0.5011, 0.0537], ["Si", 0.9981, 0.8321, 0.0542], ["Si", 0.9999, 0.3329, 0.0549], ["C", 0.1667, 0.5, 0.0678], ["C", 0.3333, 0.8333, 0.0678], ["C", 0.1667, 1.0, 0.0678], ["C", 0.3333, 0.3333, 0.0678], ["C", 0.5, 0.6667, 0.0678], ["C", 0.5, 0.1667, 0.0678], ["C", 0.6667, 0.5, 0.0678], ["C", 0.8333, 0.8333, 0.0678], ["C", 0.6667, 1.0, 0.0678], ["C", 0.8333, 0.3333, 0.0678], ["C", 0.0, 0.6667, 0.0678], ["C", 0.0, 0.1667, 0.0678], ["Si", 0.1667, 0.5, 0.1087], ["Si", 0.3333, 0.8333, 0.1087], ["Si", 0.1667, 1.0, 0.1087], ["Si", 0.3333, 0.3333, 0.1087], ["Si", 0.5, 0.6667, 0.1087], ["Si", 0.5, 0.1667, 0.1087], ["Si", 0.6667, 0.5, 0.1087], ["Si", 0.8333, 0.8333, 0.1087], ["Si", 0.6667, 1.0, 0.1087], ["Si", 0.8333, 0.3333, 0.1087], ["Si", 0.0, 0.6667, 0.1087], ["Si", 0.0, 0.1667, 0.1087], ["C", 0.1667, 0.6667, 0.1223], ["C", 0.3333, 0.0, 0.1223], ["C", 0.1667, 0.1667, 0.1223], ["C", 0.3333, 0.5, 0.1223], ["C", 0.5, 0.8333, 0.1223], ["C", 0.5, 0.3333, 0.1223], ["C", 0.6667, 0.6667, 0.1223], ["C", 0.8333, 0.0, 0.1223], ["C", 0.6667, 0.1667, 0.1223], ["C", 0.8333, 0.5, 0.1223], ["C", 0.0, 0.8333, 0.1223], ["C", 0.0, 0.3333, 0.1223], ["Si", 0.1667, 0.6667, 0.163], ["Si", 0.3333, 0.0, 0.163], ["Si", 0.1667, 0.1667, 0.163], ["Si", 0.3333, 0.5, 0.163], ["Si", 0.5, 0.8333, 0.163], ["Si", 0.5, 0.3333, 0.163], ["Si", 0.6667, 0.6667, 0.163], ["Si", 0.8333, 0.0, 0.163], ["Si", 0.6667, 0.1667, 0.163], ["Si", 0.8333, 0.5, 0.163], ["Si", 0.0, 0.8333, 0.163], ["Si", 0.0, 0.3333, 0.163], ["C", 1.0, 0.5, 0.1765], ["C", 0.1667, 0.8333, 0.1765], ["C", 0.0, 0.0, 0.1765], ["C", 0.1667, 0.3333, 0.1765], ["C", 0.3333, 0.6667, 0.1765], ["C", 0.3333, 0.1667, 0.1765], ["C", 0.5, 0.5, 0.1765], ["C", 0.6667, 0.8333, 0.1765], ["C", 0.5, 1.0, 0.1765], ["C", 0.6667, 0.3333, 0.1765], ["C", 0.8333, 0.6667, 0.1765], ["C", 0.8333, 0.1667, 0.1765], ["Si", 1.0, 0.5, 0.2174], ["Si", 0.1667, 0.8333, 0.2174], ["Si", 0.0, 0.0, 0.2174], ["Si", 0.1667, 0.3333, 0.2174], ["Si", 0.3333, 0.6667, 0.2174], ["Si", 0.3333, 0.1667, 0.2174], ["Si", 0.5, 0.5, 0.2174], ["Si", 0.6667, 0.8333, 0.2174], ["Si", 0.5, 1.0, 0.2174], ["Si", 0.6667, 0.3333, 0.2174], ["Si", 0.8333, 0.6667, 0.2174], ["Si", 0.8333, 0.1667, 0.2174], ["C", 0.1667, 0.6667, 0.231], ["C", 0.3333, 0.0, 0.231], ["C", 0.1667, 0.1667, 0.231], ["C", 0.3333, 0.5, 0.231], ["C", 0.5, 0.8333, 0.231], ["C", 0.5, 0.3333, 0.231], ["C", 0.6667, 0.6667, 0.231], ["C", 0.8333, 0.0, 0.231], ["C", 0.6667, 0.1667, 0.231], ["C", 0.8333, 0.5, 0.231], ["C", 0.0, 0.8333, 0.231], ["C", 0.0, 0.3333, 0.231], ["H", 0.1667, 0.6667, 0.2541], ["H", 0.3333, 0.0, 0.2541], ["H", 0.1667, 0.1667, 0.2541], ["H", 0.3333, 0.5, 0.2541], ["H", 0.5, 0.8333, 0.2541], ["H", 0.5, 0.3333, 0.2541], ["H", 0.6667, 0.6667, 0.2541], ["H", 0.8333, 0.0, 0.2541], ["H", 0.6667, 0.1667, 0.2541], ["H", 0.8333, 0.5, 0.2541], ["H", 0.0, 0.8333, 0.2541], ["H", 0.0, 0.3333, 0.2541], ["Si", 0.3726, 0.2321, 0.9], ["O", 0.1275, 0.7992, 0.625], ["O", 0.8632, 0.2009, 0.9627], ["N", 0.6726, 0.8695, 0.9581], ["Si", 0.6652, 0.1681, 0.8031], ["Al", 0.3457, 0.4865, 0.9482], ["Al", 0.238, 0.6469, 0.9267], ["O", 0.9684, 0.8436, 0.6788], ["O", 0.9652, 0.0132, 0.814], ["Si", 0.58, 0.4657, 0.7001], ["N", 0.4681, 0.5309, 0.7109], ["N", 0.6681, 0.3047, 0.7832], ["N", 0.5339, 0.9891, 0.6292], ["N", 0.8182, 0.9061, 0.769], ["N", 0.9826, 0.2903, 0.8622], ["Si", 0.5308, 0.6926, 0.8319], ["N", 0.439, 0.8081, 0.6815], ["Si", 0.0278, 0.0243, 0.9007], ["Si", 0.66, 0.6446, 0.6435], ["Si", 0.0586, 0.3121, 0.8957], ["N", 0.0814, 0.4432, 0.9202], ["N", 0.2497, 0.3658, 0.8226], ["N", 0.2421, 0.5254, 0.7595], ["O", 0.4542, 0.8019, 0.8417], ["O", 0.0835, 0.0784, 0.752], ["N", 0.7063, 0.8178, 0.8307], ["N", 0.4274, 0.6285, 0.8019], ["O", 0.0237, 0.9998, 0.9664], ["O", 0.824, 0.1929, 0.6251], ["Al", 0.7792, 0.0506, 0.935], ["O", 0.4109, 0.3958, 0.9124], ["O", 0.9828, 0.5898, 0.8765], ["O", 0.947, 0.1272, 0.6682], ["N", 0.296, 0.7987, 0.7826], ["Si", 0.8078, 0.2332, 0.858], ["O", 0.1449, 0.2958, 0.6279], ["N", 0.31, 0.2289, 0.72], ["O", 0.9699, 0.2266, 0.7732], ["O", 0.9952, 0.4834, 0.9675], ["O", 0.4912, 0.5004, 0.9664], ["Al", 0.3027, 0.7009, 0.8134], ["O", 0.888, 0.4276, 0.7425], ["N", 0.9854, 0.8615, 0.9171], ["N", 0.4181, 0.2624, 0.8637], ["O", 0.1582, 0.7088, 0.6725], ["Si", 0.8165, 0.0595, 0.6927], ["O", 0.3205, 0.9998, 0.6871], ["O", 0.4862, 0.0281, 0.9663], ["N", 0.791, 0.5099, 0.8377], ["N", 0.7623, 0.5686, 0.7773], ["Si", 0.4814, 0.8168, 0.6462], ["O", 0.2905, 0.8231, 0.9182], ["O", 0.3083, 0.6405, 0.9641], ["O", 0.4852, 0.7664, 0.7417], ["Si", 0.8081, 0.7126, 0.919], ["N", 0.1683, 0.3456, 0.9646], ["N", 0.5436, 0.483, 0.6268], ["N", 0.4415, 0.1432, 0.9206], ["O", 0.2263, 0.0511, 0.8328], ["Si", 0.2139, 0.8691, 0.7616], ["O", 0.2047, 0.1533, 0.6682], ["Si", 0.0267, 0.3624, 0.9525], ["Si", 0.5054, 0.3199, 0.6416], ["N", 0.1389, 0.5614, 0.8304], ["Si", 0.6906, 0.4558, 0.8067], ["Si", 0.0133, 0.8529, 0.9525], ["Al", 0.5354, 0.742, 0.708], ["Al", 0.0003, 0.8431, 0.6436], ["O", 0.8271, 0.7192, 0.7267], ["O", 0.5209, 0.4098, 0.8148], ["O", 0.6316, 0.3118, 0.9652], ["Si", 0.3278, 0.7227, 0.7533], ["Si", 0.2971, 0.834, 0.6943], ["N", 0.7094, 0.7908, 0.9039], ["Si", 0.2569, 0.1645, 0.7544], ["Si", 0.816, 0.7737, 0.6961], ["N", 0.4893, 0.5605, 0.8581], ["N", 0.1869, 0.4393, 0.7349], ["O", 0.2004, 0.1306, 0.9036], ["Si", 0.5252, 0.9767, 0.8499], ["N", 0.4099, 0.9949, 0.8723], ["O", 0.3681, 0.1889, 0.6247], ["N", 0.6145, 0.774, 0.6308], ["Si", 0.4313, 0.9761, 0.9088], ["Si", 0.4084, 0.3883, 0.8406], ["O", 0.0482, 0.8114, 0.7665], ["N", 0.5098, 0.0857, 0.8244], ["Si", 0.3285, 0.159, 0.6894], ["Al", 0.0026, 0.6238, 0.8389], ["Si", 0.3301, 0.3959, 0.7304], ["O", 0.7501, 0.3143, 0.88], ["N", 0.9712, 0.9686, 0.8667], ["Si", 0.1543, 0.6605, 0.6395], ["O", 0.6986, 0.0323, 0.7982], ["N", 0.6956, 0.6111, 0.6768], ["Al", 0.7749, 0.8885, 0.8677], ["O", 0.1476, 0.838, 0.966], ["N", 0.226, 0.4096, 0.8781], ["Si", 0.3152, 0.4557, 0.7895], ["N", 0.5859, 0.9626, 0.9154], ["O", 0.644, 0.2868, 0.6291], ["N", 0.3364, 0.3441, 0.7661], ["N", 0.7284, 0.8724, 0.6943], ["Si", 0.1441, 0.4135, 0.8446], ["O", 0.0261, 0.7931, 0.8295], ["O", 0.6505, 0.4159, 0.7253], ["N", 0.025, 0.0036, 0.6263], ["Si", 0.4719, 0.171, 0.9566], ["Si", 0.9319, 0.0791, 0.7549], ["Si", 0.7471, 0.4301, 0.755], ["N", 0.8454, 0.6992, 0.9582], ["Si", 0.5792, 0.8013, 0.9248], ["Si", 0.8088, 0.492, 0.8748], ["O", 0.7532, 0.5605, 0.9009], ["Si", 0.7918, 0.9441, 0.8034], ["O", 0.6998, 0.0454, 0.8609], ["O", 0.7979, 0.2653, 0.8249], ["Si", 0.0473, 0.9513, 0.8355], ["Si", 0.3844, 0.1019, 0.8468], ["Si", 0.6775, 0.14, 0.6439], ["N", 0.254, 0.7966, 0.7295], ["O", 0.306, 0.0483, 0.7629], ["Al", 0.8661, 0.7568, 0.7631], ["O", 0.8282, 0.6983, 0.6261], ["N", 0.3215, 0.696, 0.6274], ["O", 0.708, 0.1204, 0.6766], ["N", 0.8864, 0.1417, 0.7239], ["Al", 0.9712, 0.325, 0.7422], ["N", 0.955, 0.1345, 0.9122], ["N", 0.412, 0.6351, 0.9171], ["Si", 0.0791, 0.148, 0.6489], ["N", 0.4941, 0.3067, 0.6769], ["Si", 0.3965, 0.5162, 0.89]]}, "definitions": "The barrier for holes is the channel's valence edge less the insulator's, and that for electrons is the insulator's conduction edge less the channel's. By our own rule, the glass's valence edge passes over one filled level for every 20 anions, which in oxides usually puts it 0.2 to 0.7 eV under the highest, and with nitrogen can put it further. Its conduction edge passes over up to as many empty levels that are spread over fewer than ten atoms.", "run_times": ["r²SCAN and HSE06 on the channel's crystal (8 atoms): 8 s on 16 vCPUs (Intel Xeon).", "melt, quench and vibrations of the glass with PET-MAD, 6 runs (126 atoms): 1,090 to 1,171 s each on 4 vCPUs (Intel Xeon).", "r²SCAN relaxation of the glass in the DFT code, 5 runs (126 atoms): 115 to 308 s each on 16 vCPUs (AMD EPYC, Intel Xeon).", "levels of the glass in the DFT code, once with HSE06 and twice with dielectric-dependent PBE0, 5 runs (126 atoms): 149 to 231 s each on 16 vCPUs (AMD EPYC).", "r²SCAN relaxation of the glass in the DFT code, with no result: 765 s on 16 vCPUs (Intel Xeon).", "melt and quench of the insulator on the channel with PET-MAD, 10 runs (301 atoms): 784 to 2,051 s each on 16 vCPUs (AMD EPYC, Intel Xeon).", "r²SCAN relaxation of the stack in the DFT code, 10 runs (397 atoms): 157 to 640 s each on 16 vCPUs (AMD EPYC, Intel Xeon)."]}